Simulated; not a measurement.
{"formula": "TaNiP8", "space_group": "P-31c", "property": "electric field gradients and quadrupole couplings", "method": {"name": "r²SCAN", "program": "our DFT code", "known_error": "In our tests on 74 crystals, 83 quadrupole couplings of various elements lay typically 10% from the measured ones, and within 25% four times in five, though small ones can be far off."}, "notes": ["The gradients are for atoms at rest. Vzz is the tensor's principal value of largest size. A coupling is the size of eQVzz/h, for the isotope's tabulated quadrupole moment Q (Stone, IAEA, INDC(NDS)-0833, 2021). A site's number counts its element's sites in the structure's order.", "Spin–orbit coupling is left out, which can move the gradients at and beside Ta. In our tests it moved some heavy elements' by next to nothing, and Bi's in Bi₂Se₃ by over half.", "The gradient at Ni is less sure than the known error says. In our repeats of gradients over 0.3 × 10²¹ V/m² that passed our other checks, our DFT code's and VASP's sizes differed by over a quarter at 17 of 48 sites of Ni and 12 of 44 of Ir, against 4% of all others."], "caution": "Some of these results are doubtful; see the notes after them.", "values": {"sites": {"Ta": {"Vzz_1e21_V_per_m2": 4.1, "asymmetry": 0.0, "isotope": "181Ta", "quadrupole_coupling_size_MHz": 314, "highest_NQR_line_MHz": 67.4}, "Ni": {"Vzz_1e21_V_per_m2": 0.21, "asymmetry": 0.0, "Vzz_axis": "along c", "isotope": "61Ni", "quadrupole_coupling_size_MHz": 0.826, "highest_NQR_line_MHz": 0.413}, "P1": {"Vzz_1e21_V_per_m2": -5.36, "asymmetry": 0.0}, "P2": {"Vzz_1e21_V_per_m2": -5.61, "asymmetry": 0.85}}}, "structure": {"cell": {"a": 6.292, "c": 8.872}, "sites": [["Ta", "2c", "1/3", "2/3", 0.25], ["Ni", "2b", 0, 0, 0], ["P", "4f", "1/3", "2/3", 0.5396], ["P", "12i", 0.0483, 0.3198, 0.6521]], "relaxed_in": "r²SCAN", "starting_structure": "a guess, made by putting other elements into another crystal's structure, and relaxing or resizing it with learned potentials"}, "ground_state": {"method": "r²SCAN", "program": "our DFT code", "energy_above_hull_meV_per_atom": 30, "magnetic_order": "none"}, "notes_on_the_results": {"notes": ["By Löwdin's projections, Ni's d orbitals hold 8.74 electrons, and dxy + dx²−y² − (dxz + dyz)/2 − dz² is −0.01, with z along the axis of Vzz. These counts move charge from anions to cations, so they compare only between sites with like neighbours, and to about 0.03 electron. A positive imbalance makes Vzz more positive, but uneven p orbitals, which aren't counted, often outweigh it.", "At Ta, P1 and P2, a coarser mesh of k-points may change the gradient by up to a quarter, or by 0.04 × 10²¹ V/m² where it is small.", "Where the asymmetry is near 1, Vzz's sign and axis say little."]}, "run_times": {"this_property": ["Our DFT code, r²SCAN single point with electric field gradients, 2 runs (20 atoms): 9 s (384 k-points) and 13 s (700 k-points) on 16 vCPUs (AMD EPYC).", "Our DFT code, r²SCAN single point (20 atoms, 384 k-points): 14 s on 16 vCPUs (AMD EPYC).", "Together these used 9.6 vCPU-minutes."]}}